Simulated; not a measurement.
{"formula": "SrV3O9", "space_group": "C222_1", "property": "band gap and magnetic moments under pressure", "method": {"name": "r²SCAN, from cells of slightly less and more volume with the shape and atoms relaxed, at 0 K", "program": "dft", "known_error": "In our tests of r²SCAN on nine mostly stiff crystals without moments, the gap's dE/d ln V was on average 1.0 eV from the measured one and its dE/dP 7 meV per GPa, though a soft crystal's error per GPa can be many times that, and those tests say nothing of a magnet's slopes."}, "notes": ["The remaining notes are on the crystal's structure and ground state.", "Where the moments lie on non-metals, the gap in r²SCAN can be far narrower than a hybrid functional's.", "r²SCAN can choose the wrong magnetic order, or give one to a crystal that really has none."], "caution": "Some of these results are doubtful; see the notes after them.", "values": {"gap_slope_with_pressure_meV_per_GPa": -1.5, "gap_slope_with_log_volume_eV": 0.04, "least_direct_gap_slope_with_log_volume_eV": 0.01, "log_moment_slope_with_log_volume": 0.21, "hydrostatic_bulk_modulus_GPa": 27.0}, "structure": {"cell": {"a": 9.508, "b": 11.729, "c": 7.911}, "sites": [["Sr", "4a", 0.1048, 0, 0], ["V", "4a", 0.7609, 0, 0], ["V", "8c", 0.0112, 0.3369, 0.4631], ["O", "4b", 0, 0.3779, 0.25], ["O", "8c", 0.0183, 0.1993, 0.4808], ["O", "8c", 0.1467, 0.384, 0.9466], ["O", "8c", 0.138, 0.0216, 0.6659], ["O", "8c", 0.158, 0.3995, 0.5458]], "relaxed_in": "r²SCAN", "starting_structure": "a calculated one from the Alexandria database"}, "ground_state": {"method": "r²SCAN", "program": "dft", "energy_above_hull_meV_per_atom": 127, "band_gap_eV": 0.78, "magnetic_order": "ferromagnetic", "kind_of_order_is_decided_in_this_method": false}, "notes_on_the_results": {"notes": ["With 2% less and more volume (steps of 0.02 in ln V), and the shape and atoms relaxed, in the same magnetic order, the pressure changes by +0.56 and −0.52 GPa, which is a bulk modulus of 27.0 GPa. Each 1% of volume changes a by 0.13%, b by 0.41% and c by 0.46%.", "The r²SCAN gap changes by −4 meV when squeezed and by −2 meV when stretched, so dE/d ln V is 0.04 eV and dE/dP is −1.5 meV per GPa. The two sides differ, so that slope is rough.", "The least direct gap changes by −3 meV when squeezed and by −3 meV when stretched, so its dE/d ln V is 0.01 eV and its dE/dP is −0.5 meV per GPa. The two sides differ, so that slope is rough.", "The integral of the spin density's size, which is 0.11 μB per atom, changes by −0.39% when squeezed and by +0.44% when stretched, so d ln m/d ln V is 0.21. The net moment doesn't change.", "A slope of under 1 eV in the volume is within the method's error, so even its sign is unsure.", "The remaining notes are on the crystal's structure and ground state.", "The crystal's relaxation moved far from the starting structure.", "The magnetic order is undecided, since the lowest states are too close to rank with confidence.", "The gap depends on the order: in r²SCAN and on the same k-points, another state, with opposed spins and no net moment, has a gap that is 0.11 eV wider."]}, "run_times": {"this_property": ["r²SCAN relaxation in a fixed cell, 8 runs (26 atoms, 96 k-points, spin-polarised): from 41 s (3 steps) to 95 s (7 steps) on 16 vCPUs (AMD EPYC), summing to 9.0 min.", "r²SCAN single point with band energies, 3 runs (26 atoms, 96 k-points, bands at 26 k-points, spin-polarised): 34 to 39 s each on 16 vCPUs (AMD EPYC), summing to 1.8 min.", "Together these used 2.9 vCPU-hours."]}}